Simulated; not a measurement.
{"formula": "CaBi2O4", "space_group": "C2/m", "property": "Bader charges", "method": {"name": "r²SCAN, with Bader's analysis of the density", "program": "our DFT code", "known_error": "In our tests on over 100 crystals, our DFT code's and VASP's mean charges of an element differed by 0.01 e in the median, and by about 0.3 e at most, in perchlorates, where our DFT code's match a calculation with all the electrons."}, "notes": ["Sites are numbered by element in the order of the structure's list, and are given only where an element's atoms differ by 0.05 e or more.", "A Bader charge is not an oxidation state: in a salt it's usually smaller, and in an alloy it also counts how the atoms share the space.", "Our own script averages the atoms' charges, and gives any maximum of the density on a bond between two like atoms of a non-metal or metalloid to those atoms.", "The values leave out spin–orbit coupling."], "structure": {"cell": {"a": 11.241, "b": 3.519, "c": 6.653, "beta": 112.82}, "sites": [["Ca", "2a", 0, 0, 0], ["Bi", "4i", 0.2131, 0, 0.7294], ["O", "4i", 0.1831, 0, 0.3236], ["O", "4i", 0.368, 0, 0.0434]], "relaxed_in": "r²SCAN", "starting_structure": "a calculated one from the Alexandria database"}, "values": {"mean_charges_e": {"Ca": 1.59, "Bi": 1.82, "O": -1.31}, "charges_of_unlike_sites_e": {"O1": -1.28, "O2": -1.33}, "mean_basin_volumes_Å3": {"Ca": 12.0, "Bi": 22.7, "O": 15.6}}, "ground_state": {"method": "r²SCAN", "program": "our DFT code", "energy_above_hull_meV_per_atom": 27, "magnetic_order": "none"}, "notes_on_the_results": {"notes": ["The remaining notes are on the crystal's structure and ground state.", "The crystal lies 27 meV per atom above another structure of this formula, one from the Materials Project in space group C2/c.", "Without spin–orbit coupling, a wide gap in r²SCAN of an oxide of Bi is typically within about 10% of the measured edge of absorption."]}, "run_times": {"this_property": ["Our DFT code, r²SCAN single point with Bader charges (7 atoms, 384 k-points): 13 s on 4 vCPUs (AMD EPYC)."]}}